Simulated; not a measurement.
{"formula": "MgZn2S3", "space_group": "Cmc2_1", "property": "Raman spectrum", "method": {"name": "harmonic modes at Γ, from force constants, Born charges and Raman tensors by perturbation theory in r²SCAN, with Placzek's formula for a powder's areas at 532 nm and 300 K, off resonance", "program": "The DFT code, with our own scripts for the modes, their symmetries and their areas", "known_error": "In our tests on 40 insulators, half of 110 measured Raman lines were met within 1.4%, and nine in ten within 7%; the line of largest area was the one that is measured strongest in 8 of 10 crystals (whose spectra we took from memory), and no efficiency was set against a measured one."}, "notes": ["Strongest means of largest area. Widths aren't calculated, and a narrow line may stand taller.", "Only a few kinds of bond are examined in naming a mode's motion, so it may also stretch others.", "The remaining notes are on the crystal's structure and ground state.", "The gap in r²SCAN is typically 20 to 30% too narrow, by our tests."], "caution": "Some of these results are doubtful; see the notes after them.", "structure": {"cell": {"a": 11.644, "b": 6.723, "c": 6.317}, "sites": [["Mg", "4a", 0, 0.1704, 0], ["Zn", "8b", 0.1686, 0.3349, 0.4986], ["S", "4a", 0, 0.1779, 0.6125], ["S", "8b", 0.1726, 0.3394, 0.1278]], "relaxed_in": "r²SCAN", "starting_structure": "a calculated one from the Alexandria database"}, "values": {"lines_allowed_by_symmetry": 33, "strongest_line_cm-1": 126, "strongest_line_percent_of_area": 16, "strongest_line_efficiency_1e-9_per_cm_per_sr": 8.6, "total_efficiency_1e-9_per_cm_per_sr": 52, "lines": [{"frequency_cm-1": 75, "symmetry": "A2", "area_percent_of_strongest": 13, "kinetic_energy_and_motion": "Zn 63%, S 30%"}, {"frequency_cm-1": 76, "symmetry": "A1", "area_percent_of_strongest": 9, "kinetic_energy_and_motion": "Zn 64%, S 29%"}, {"frequency_cm-1": 107, "symmetry": "A2", "area_percent_of_strongest": "<1", "kinetic_energy_and_motion": "Zn 86%"}, {"frequency_cm-1": 108, "symmetry": "B1", "area_percent_of_strongest": 4, "kinetic_energy_and_motion": "Zn 85%"}, {"frequency_cm-1": 118, "symmetry": "B2", "area_percent_of_strongest": 18, "kinetic_energy_and_motion": "Zn 72%, S 20%"}, {"frequency_cm-1": 121, "symmetry": "A2", "area_percent_of_strongest": 99, "kinetic_energy_and_motion": "Zn 59%, S 26%"}, {"frequency_cm-1": 126, "symmetry": "A1", "area_percent_of_strongest": 100, "kinetic_energy_and_motion": "Zn 59%, S 23%, Mg 18%"}, {"frequency_cm-1": 131, "symmetry": "B2", "area_percent_of_strongest": 20, "kinetic_energy_and_motion": "Zn 47%, S 29%, Mg 24%"}, {"frequency_cm-1": 133, "symmetry": "B1", "area_percent_of_strongest": 20, "kinetic_energy_and_motion": "Zn 73%, S 16%"}, {"frequency_cm-1": 140, "symmetry": "A1", "area_percent_of_strongest": 73, "kinetic_energy_and_motion": "Zn 40%, S 31%, Mg 29%"}, {"frequency_cm-1": 199, "symmetry": "B2", "area_percent_of_strongest": 2, "kinetic_energy_and_motion": "Zn 61%, S 23%, Mg 16%"}, {"frequency_cm-1": 204, "symmetry": "A2", "area_percent_of_strongest": 25, "kinetic_energy_and_motion": "Zn 53%, S 25%, Mg 22%"}, {"frequency_cm-1": 205, "symmetry": "B1", "area_percent_of_strongest": 8, "kinetic_energy_and_motion": "Zn 54%, S 24%, Mg 22%"}, {"frequency_cm-1": 209, "symmetry": "A1", "area_percent_of_strongest": 30, "kinetic_energy_and_motion": "Zn 38%, S 34%, Mg 28%"}, {"frequency_cm-1": 232, "symmetry": "B2", "area_percent_of_strongest": "<1", "kinetic_energy_and_motion": "S 34%, Mg 33%, Zn 32%"}, {"frequency_cm-1": 274, "symmetry": "B2", "area_percent_of_strongest": 3, "kinetic_energy_and_motion": "S 88%"}, {"frequency_cm-1": 278, "symmetry": "A1", "area_percent_of_strongest": 21, "kinetic_energy_and_motion": "S 89%"}, {"frequency_cm-1": 280, "symmetry": "A1", "area_percent_of_strongest": 9, "kinetic_energy_and_motion": "S 72%, Zn 23%; stretches Zn–S"}, {"frequency_cm-1": 286, "symmetry": "B1", "area_percent_of_strongest": 7, "kinetic_energy_and_motion": "S 79%, Zn 16%; stretches Zn–S"}, {"frequency_cm-1": 288, "symmetry": "A2", "area_percent_of_strongest": "<1", "kinetic_energy_and_motion": "S 79%, Zn 17%; stretches Zn–S"}, {"frequency_cm-1": 292, "symmetry": "B2", "area_percent_of_strongest": 16, "kinetic_energy_and_motion": "S 73%, Zn 20%; stretches Zn–S"}, {"frequency_cm-1": 300, "symmetry": "A2", "area_percent_of_strongest": 26, "kinetic_energy_and_motion": "S 88%; stretches Zn–S"}, {"frequency_cm-1": 305, "symmetry": "A1", "area_percent_of_strongest": 7, "kinetic_energy_and_motion": "S 71%, Mg 17%; stretches Zn–S"}, {"frequency_cm-1": 309, "symmetry": "B1", "area_percent_of_strongest": 7, "kinetic_energy_and_motion": "S 86%; stretches Zn–S"}, {"frequency_cm-1": 316, "symmetry": "A2", "area_percent_of_strongest": 3, "kinetic_energy_and_motion": "S 90%; stretches Zn–S"}, {"frequency_cm-1": 317, "symmetry": "B1", "area_percent_of_strongest": 19, "kinetic_energy_and_motion": "S 85%; stretches Zn–S"}, {"frequency_cm-1": 325, "symmetry": "B2", "area_percent_of_strongest": 11, "kinetic_energy_and_motion": "S 91%; stretches Zn–S"}, {"frequency_cm-1": 338, "symmetry": "A1", "area_percent_of_strongest": 17, "kinetic_energy_and_motion": "S 53%, Mg 47%; stretches Mg–S"}, {"frequency_cm-1": 342, "symmetry": "B2", "area_percent_of_strongest": 9, "kinetic_energy_and_motion": "S 54%, Mg 45%; stretches Mg–S"}, {"frequency_cm-1": 348, "symmetry": "B2", "area_percent_of_strongest": 7, "kinetic_energy_and_motion": "Mg 51%, S 49%; stretches Mg–S"}, {"frequency_cm-1": 348, "symmetry": "A2", "area_percent_of_strongest": 2, "kinetic_energy_and_motion": "Mg 51%, S 48%; stretches Mg–S"}, {"frequency_cm-1": 349, "symmetry": "A1", "area_percent_of_strongest": 21, "kinetic_energy_and_motion": "S 60%, Mg 39%; stretches Mg–S"}, {"frequency_cm-1": 353, "symmetry": "B1", "area_percent_of_strongest": 3, "kinetic_energy_and_motion": "S 57%, Mg 42%; stretches Mg–S"}], "optical_modes_by_where_symmetry_allows_them": {"Raman": "8A2", "Raman and infrared": "9A1 + 7B1 + 9B2"}, "mean_electronic_permittivity": 4.77}, "ground_state": {"method": "r²SCAN", "program": "dft", "energy_above_hull_meV_per_atom": 17, "magnetic_order": "none"}, "notes_on_the_results": {"notes": ["The line at 121 cm⁻¹ is 99% as strong as the strongest, so a small error could make them change places.", "In the vibration at 126 cm⁻¹, with the largest move of an atom taken as 0.1 Å, the first-order changes of length include −0.02 to +0.04 Å for Zn–S (2.34 Å long).", "For the three strongest lines, the sites with at least 15% of the kinetic energy are: Zn (59%), Mg (18%) and S1 (17%) in the A1 line at 126 cm⁻¹; Zn (59%) and S2 (25%) in the A2 line at 121 cm⁻¹; Zn (40%), S1 (29%) and Mg (29%) in the A1 line at 140 cm⁻¹. An element's sites are numbered in the structure's order.", "Polar modes are given at their transverse frequencies, with only the Raman area that is scattered within about 15 cm⁻¹ of those. Their longitudinal and oblique waves scatter at other frequencies, up to 393 cm⁻¹, and are left out of the lines, the total and the shares.", "A separate calculation of its harmonic spectrum, by frozen waves, found no imaginary mode at its own wavevectors."]}, "run_times": {"this_property": ["r²SCAN DFPT Γ-point phonons, permittivity and Born charges with their ground state (12 atoms, 36 k-points, further k-points of its own for the field's response): 35 s on 16 vCPUs (AMD EPYC).", "r²SCAN DFPT Raman tensors and χ⁽²⁾ with their ground state (12 atoms, 3×3×3 k-mesh, 6×6×6 k-mesh for the density and further k-points of its own for the field's response): 2.1 min on 16 vCPUs (AMD EPYC).", "Together these used 44 vCPU-minutes."]}}